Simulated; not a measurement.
{"material": "amorphous Al₀.₉Hf₀.₁O₁.₅₅ on Si₃Ge", "family": "amorphous insulators on silicon, germanium and other cubic channels", "design": {"channel": "Si3Ge", "host": "Al", "guest": "Hf", "share": 0.1, "nitrogen": 0}, "what": "one cell of amorphous Al₀.₉Hf₀.₁O₁.₅₅", "formula": "Al42Hf5O73", "method": "Quenched from the melt with the learned potential PET-MAD, which also gave the vibrations, and relaxed with its cell in r²SCAN (our DFT code). The gap with vibrations is from one snapshot, so its difference from the gap at rest is noisy. A gap is at Γ. It passes over one filled level for every 20 anions, and up to as many empty ones that are spread over fewer than ten atoms. Our DFT code is version 0.2.0, and VASP is version 6.6.1, in our patched build r10. PET-MAD gives forces in two ways, as the gradient of its energy and by a quicker direct prediction, which needn't agree with it. This cell was quenched with the gradient, and the glasses in the method's own check against measurements with the direct forces. The optical permittivity is from r²SCAN in VASP.", "check_against_measurements": {"summary": "This method failed its check, against internal photoemission from one group on 12 channels and photoemission from seven groups on silicon. Between channels, a change in the insulator's conduction edge over the channel's valence edge was 0.68 eV off (root mean square), where 0.5 was allowed and predicting no change gives 0.70. A change of insulator was 0.69 eV off for electrons, against 0.64, and 0.87 for holes, against 0.92. Without silica, both were about twice as far off as predicting no change. Against internal photoemission, the conduction edges of insulators other than silica lay 0.5 eV too low on silicon, on average, and 0.5 eV too high on germanium. Barriers for holes were 0.7 eV too high on average, and Al₂O₃'s and HfO₂'s on silicon 0.9 to 2.3 eV too high. Nine of the alloy channels weren't compared, SiGe among them. The channel's gap, which the barrier for electrons subtracts, is unchecked, as are the density, the permittivity and the bonds.", "properties": {}}, "caveats": ["By our own rule, a cell is partly crystallised if its cations' strongest Bragg peak is over half a perfect crystal's. Glassy ones have 0.15 to 0.4 of it, and some lie between.", "The hybrid's gaps of these glasses can miss those of real films by about 2 eV either way. Silica's is 9.9 eV against a measured 8.9 (Afanas'ev and Stesmans, 2000)."], "quench_ps": 14.1, "partly_crystallised": false, "density_g_cm3": 3.953, "optical_permittivity_zz": 2.939, "gap_ev": {"r2scan": 4.507, "hse06": 5.562, "dielectric_dependent_pbe0": 7.213, "dielectric_dependent_pbe0_with_vibrations": 6.941}, "cations": {"Al": {"anions_around": 4.667, "median_bond_angstrom": 1.816}, "Hf": {"anions_around": 6.8, "median_bond_angstrom": 2.123}}, "largest_force_left_ev_angstrom": 0.024, "structure_from_learned_potential": {"lattice_angstrom": [[11.023, 0.0, 0.0], [0.0, 11.023, 0.0], [0.0, 0.0, 11.023]], "sites_fractional": [["Al", 0.1791, 0.1854, 0.4371], ["O", 0.1151, 0.1268, 0.7983], ["Al", 0.6306, 0.4729, 0.7139], ["O", 0.6713, 0.2601, 0.3055], ["O", 0.3966, 0.7219, 0.5684], ["O", 0.0479, 0.0245, 0.0161], ["O", 0.0446, 0.3262, 0.0748], ["Al", 0.6836, 0.7106, 0.292], ["O", 0.5464, 0.7029, 0.3767], ["Al", 0.7987, 0.9013, 0.5139], ["O", 0.4135, 0.7784, 0.8086], ["Hf", 0.3231, 0.0721, 0.2386], ["O", 0.8034, 0.7669, 0.383], ["O", 0.2605, 0.8501, 0.9437], ["Al", 0.1275, 0.5158, 0.7261], ["O", 0.6589, 0.0341, 0.1909], ["O", 0.5101, 0.0398, 0.757], ["O", 0.964, 0.9236, 0.5592], ["O", 0.6813, 0.805, 0.8166], ["O", 0.0912, 0.6742, 0.7942], ["O", 0.921, 0.1655, 0.6429], ["O", 0.7028, 0.179, 0.7616], ["O", 0.9085, 0.9318, 0.1927], ["O", 0.7357, 0.5483, 0.6146], ["O", 0.5602, 0.2006, 0.9393], ["Al", 0.174, 0.0978, 0.9528], ["Al", 0.8867, 0.2657, 0.1029], ["O", 0.0906, 0.3047, 0.5042], ["Al", 0.3977, 0.9433, 0.8426], ["Al", 0.3239, 0.5823, 0.5922], ["Al", 0.2942, 0.4525, 0.8995], ["Hf", 0.6746, 0.9881, 0.8149], ["Al", 0.2977, 0.8505, 0.0945], ["O", 0.3181, 0.0848, 0.887], ["O", 0.3024, 0.9469, 0.7043], ["O", 0.6624, 0.3916, 0.8409], ["Al", 0.4521, 0.0956, 0.5316], ["Al", 0.9475, 0.3091, 0.5782], ["O", 0.9787, 0.4969, 0.396], ["O", 0.5236, 0.659, 0.0098], ["O", 0.2639, 0.7213, 0.1772], ["Al", 0.5472, 0.5499, 0.1128], ["Al", 0.6362, 0.3171, 0.4755], ["O", 0.0501, 0.8392, 0.3495], ["Al", 0.018, 0.0487, 0.6802], ["O", 0.5763, 0.6153, 0.7583], ["O", 0.7877, 0.0262, 0.4165], ["O", 0.1613, 0.8163, 0.5815], ["Al", 0.4562, 0.297, 0.0244], ["O", 0.6791, 0.7887, 0.5728], ["Al", 0.5327, 0.7908, 0.5125], ["O", 0.9248, 0.7908, 0.9884], ["O", 0.4666, 0.9357, 0.5207], ["O", 0.9283, 0.6587, 0.2009], ["Al", 0.2764, 0.708, 0.859], ["Al", 0.0073, 0.385, 0.9278], ["Al", 0.9423, 0.9433, 0.9295], ["Al", 0.0459, 0.0297, 0.1868], ["Al", 0.8851, 0.5609, 0.6503], ["Al", 0.3143, 0.8647, 0.5655], ["O", 0.6965, 0.8038, 0.1581], ["O", 0.6044, 0.45, 0.3856], ["Al", 0.9577, 0.6656, 0.8968], ["Al", 0.4804, 0.5479, 0.3652], ["Al", 0.7211, 0.2614, 0.9117], ["O", 0.4094, 0.3504, 0.8676], ["O", 0.5391, 0.915, 0.9552], ["O", 0.3082, 0.3865, 0.0632], ["O", 0.9765, 0.4383, 0.6839], ["O", 0.7337, 0.2293, 0.0742], ["O", 0.1496, 0.0728, 0.5711], ["O", 0.999, 0.9131, 0.7804], ["O", 0.5538, 0.3705, 0.6217], ["O", 0.3449, 0.1337, 0.4116], ["O", 0.1415, 0.4916, 0.1948], ["O", 0.2112, 0.16, 0.1085], ["O", 0.9533, 0.6837, 0.5769], ["O", 0.8519, 0.4079, 0.1841], ["O", 0.5693, 0.392, 0.1083], ["Al", 0.7063, 0.6958, 0.7025], ["O", 0.4517, 0.1848, 0.1562], ["Hf", 0.9705, 0.6792, 0.3898], ["Al", 0.9749, 0.5094, 0.1528], ["Al", 0.5824, 0.917, 0.1096], ["O", 0.9245, 0.1483, 0.2057], ["O", 0.9736, 0.5348, 0.9862], ["Hf", 0.1569, 0.462, 0.4024], ["Al", 0.8616, 0.7931, 0.1376], ["O", 0.6744, 0.5738, 0.2092], ["O", 0.2692, 0.8959, 0.4057], ["O", 0.4254, 0.9266, 0.166], ["O", 0.1136, 0.0715, 0.3412], ["O", 0.7548, 0.9883, 0.6479], ["O", 0.8514, 0.649, 0.7815], ["O", 0.8041, 0.0142, 0.9348], ["O", 0.2965, 0.5632, 0.7567], ["O", 0.1941, 0.9377, 0.1808], ["Al", 0.1062, 0.943, 0.4623], ["Al", 0.2784, 0.5654, 0.1358], ["O", 0.1444, 0.4097, 0.8482], ["O", 0.5964, 0.1654, 0.5353], ["Al", 0.6944, 0.4113, 0.2419], ["O", 0.2718, 0.5947, 0.9764], ["Al", 0.0319, 0.7976, 0.6661], ["O", 0.4199, 0.5487, 0.2156], ["Al", 0.1868, 0.3198, 0.1524], ["Al", 0.758, 0.1462, 0.6037], ["Al", 0.2549, 0.0974, 0.7186], ["Al", 0.1984, 0.7893, 0.3078], ["O", 0.8832, 0.2914, 0.9273], ["O", 0.7904, 0.301, 0.5319], ["O", 0.3675, 0.1847, 0.645], ["O", 0.1718, 0.5307, 0.5775], ["O", 0.3599, 0.5037, 0.4572], ["Al", 0.809, 0.0437, 0.2621], ["Hf", 0.5161, 0.2348, 0.7579], ["O", 0.1597, 0.6468, 0.374], ["Al", 0.6149, 0.1877, 0.1738], ["Al", 0.5486, 0.7303, 0.8749], ["O", 0.2098, 0.3002, 0.3111]]}, "structure_after_r2scan": {"lattice_angstrom": [[11.004, -0.237, -0.053], [-0.237, 11.314, 0.203], [-0.053, 0.203, 10.783]], "sites_fractional": [["Al", 0.1821, 0.1846, 0.4439], ["O", 0.1139, 0.1295, 0.7982], ["Al", 0.6283, 0.4811, 0.7072], ["O", 0.6594, 0.2629, 0.3117], ["O", 0.3958, 0.7231, 0.5565], ["O", 0.0484, 0.0176, 0.0119], ["O", 0.0426, 0.3322, 0.0938], ["Al", 0.6746, 0.701, 0.2733], ["O", 0.5502, 0.6938, 0.3749], ["Al", 0.7984, 0.9231, 0.5278], ["O", 0.4055, 0.7851, 0.7937], ["Hf", 0.3206, 0.0613, 0.2571], ["O", 0.8175, 0.7344, 0.3309], ["O", 0.261, 0.8434, 0.9374], ["Al", 0.1256, 0.5193, 0.7297], ["O", 0.6569, 0.0331, 0.1837], ["O", 0.51, 0.0492, 0.7449], ["O", 0.9607, 0.9254, 0.5635], ["O", 0.6712, 0.8112, 0.8018], ["O", 0.0904, 0.6739, 0.7999], ["O", 0.92, 0.1693, 0.6463], ["O", 0.704, 0.1838, 0.7771], ["O", 0.9152, 0.9263, 0.1882], ["O", 0.7377, 0.5591, 0.6105], ["O", 0.5515, 0.2069, 0.9402], ["Al", 0.1723, 0.0992, 0.9538], ["Al", 0.8818, 0.2685, 0.1128], ["O", 0.0926, 0.3037, 0.5073], ["Al", 0.3948, 0.9445, 0.836], ["Al", 0.3234, 0.585, 0.5905], ["Al", 0.2959, 0.4506, 0.9033], ["Hf", 0.6699, 0.9916, 0.822], ["Al", 0.2947, 0.8603, 0.0909], ["O", 0.3124, 0.0725, 0.8865], ["O", 0.3194, 0.9693, 0.678], ["O", 0.6669, 0.3985, 0.8359], ["Al", 0.454, 0.079, 0.5677], ["Al", 0.9496, 0.3137, 0.5815], ["O", 0.9896, 0.4879, 0.3735], ["O", 0.5166, 0.6517, 0.9897], ["O", 0.2693, 0.7307, 0.1782], ["Al", 0.5418, 0.546, 0.0982], ["Al", 0.6336, 0.3177, 0.4734], ["O", 0.0521, 0.8322, 0.3607], ["Al", 0.0115, 0.0508, 0.6845], ["O", 0.5717, 0.6207, 0.7383], ["O", 0.7827, 0.008, 0.3985], ["O", 0.1643, 0.8267, 0.5904], ["Al", 0.4521, 0.2943, 0.0261], ["O", 0.6956, 0.794, 0.5565], ["Al", 0.5398, 0.7901, 0.5022], ["O", 0.9175, 0.7826, 0.9975], ["O", 0.4816, 0.9299, 0.5162], ["O", 0.9679, 0.6547, 0.1939], ["Al", 0.2725, 0.7045, 0.8597], ["Al", 0.0085, 0.3891, 0.9401], ["Al", 0.9367, 0.9315, 0.9388], ["Al", 0.0504, 0.0343, 0.1814], ["Al", 0.8838, 0.5639, 0.6607], ["Al", 0.3224, 0.8632, 0.5595], ["O", 0.6847, 0.8075, 0.1502], ["O", 0.6057, 0.4509, 0.3795], ["Al", 0.9563, 0.6633, 0.9101], ["Al", 0.4826, 0.5425, 0.3641], ["Al", 0.7174, 0.2715, 0.9177], ["O", 0.4124, 0.3612, 0.8584], ["O", 0.5312, 0.9221, 0.9488], ["O", 0.3077, 0.3654, 0.0544], ["O", 0.9728, 0.443, 0.6852], ["O", 0.7255, 0.235, 0.0826], ["O", 0.1418, 0.0747, 0.575], ["O", 0.9956, 0.911, 0.7853], ["O", 0.5556, 0.3774, 0.6153], ["O", 0.3457, 0.123, 0.4296], ["O", 0.1591, 0.4871, 0.2004], ["O", 0.1983, 0.1538, 0.1164], ["O", 0.9589, 0.6822, 0.5796], ["O", 0.8469, 0.4062, 0.1884], ["O", 0.5624, 0.3935, 0.1033], ["Al", 0.7119, 0.7023, 0.6957], ["O", 0.4476, 0.1793, 0.1652], ["Hf", 0.9802, 0.6663, 0.3898], ["Al", 0.9842, 0.5007, 0.1722], ["Al", 0.5771, 0.9176, 0.1077], ["O", 0.9231, 0.1404, 0.1985], ["O", 0.9766, 0.5308, 0.9931], ["Hf", 0.1676, 0.4567, 0.4029], ["Al", 0.8712, 0.7793, 0.1624], ["O", 0.673, 0.5714, 0.1899], ["O", 0.2735, 0.9005, 0.4007], ["O", 0.4234, 0.9305, 0.1664], ["O", 0.1189, 0.0688, 0.3422], ["O", 0.7506, 0.0046, 0.6519], ["O", 0.8488, 0.6537, 0.7878], ["O", 0.8022, 0.0029, 0.9413], ["O", 0.2946, 0.5698, 0.7581], ["O", 0.1904, 0.9337, 0.1812], ["Al", 0.1061, 0.9423, 0.4665], ["Al", 0.2783, 0.5832, 0.1434], ["O", 0.1423, 0.4111, 0.8525], ["O", 0.5941, 0.1722, 0.5506], ["Al", 0.6871, 0.4103, 0.2328], ["O", 0.2718, 0.5888, 0.9805], ["Al", 0.0312, 0.7991, 0.6721], ["O", 0.4206, 0.5489, 0.2107], ["Al", 0.1915, 0.3133, 0.1573], ["Al", 0.7538, 0.1631, 0.6212], ["Al", 0.2502, 0.1018, 0.7166], ["Al", 0.1972, 0.792, 0.3072], ["O", 0.8818, 0.2959, 0.9364], ["O", 0.79, 0.3079, 0.5373], ["O", 0.363, 0.1984, 0.6525], ["O", 0.1708, 0.5277, 0.5776], ["O", 0.3619, 0.5024, 0.4614], ["Al", 0.8106, 0.0269, 0.2445], ["Hf", 0.5138, 0.2468, 0.7555], ["O", 0.1684, 0.647, 0.3758], ["Al", 0.6099, 0.1799, 0.1851], ["Al", 0.5393, 0.7265, 0.8529], ["O", 0.2186, 0.2976, 0.3192]]}, "run_times": ["r²SCAN and HSE06 on the channel's crystal in our DFT code (8 atoms): 120 s on 16 vCPUs (Intel Xeon).", "melt and quench of the insulator on the channel with PET-MAD, 10 runs (239 atoms): 522 to 1,319 s each on 16 vCPUs (AMD EPYC, Intel Xeon).", "r²SCAN relaxation of the stack in our DFT code, 10 runs (239 atoms): 131 to 323 s each on 16 vCPUs (AMD EPYC, Intel Xeon).", "melt, quench and vibrations of the glass with PET-MAD, on its energy's gradient, 6 runs (120 atoms): 5,559 to 5,728 s each on 4 vCPUs (AMD EPYC).", "r²SCAN relaxation of the glass in our DFT code, 6 runs (120 atoms): 136 to 316 s each on 16 vCPUs (AMD EPYC, Intel Xeon).", "levels of the glass in our DFT code, once with HSE06 and twice with dielectric-dependent PBE0, 6 runs (120 atoms): 265 to 451 s each on 16 vCPUs (AMD EPYC, Intel Xeon)."]}